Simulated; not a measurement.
{"formula": "Mg2Pd3Si", "space_group": "Cmmm", "property": "optical response and colour of a metal", "method": {"name": "r²SCAN", "program": "dft", "known_error": "In our tests on 21 metals, its reflectance near 633 nm missed the measured one by 4 percentage points in the median, but by 19 to 28 in copper, TiN and AuAl₂, and in an earlier test by 38 in VN."}, "notes": ["The spectrum is that of independent particles, without local fields or spin–orbit coupling. The free electrons' damping isn't calculated, but taken as 0.1 eV. The transitions between bands are smeared by 0.1 eV, and their lifetimes, which would smooth peaks and dips, are left out.", "A reflectance is a flat surface's at normal incidence, and the colour is that of its mirror reflection in daylight. They and ε are means over polarisations. The film is free-standing and has that mean ε, and the sunlight is AM1.5G. The sphere is far smaller than the wavelength, and a value for a range is a mean over photon energy. The dip is the lowest clear local minimum from 390 to 750 nm, and its place is only rough.", "The lowest plasmon is taken as the first energy at which ε₁ rises through zero with an ε₂ under 2, or under 5 if that zero is sharp. The strongest peak of energy loss can lie far higher. Over 8 eV ε₁ often grazes zero, so the plasmon can be many eV wide, and another zero could have counted. Its energy hasn't been tested against measurement."], "values": {"unscreened_plasma_energy_of_free_electrons_eV": 6.25, "least_unscreened_plasma_energy_over_polarisations_eV": 6.01, "polarisation_of_plasmon_and_onset": "none, as they are those of the mean ε", "lowest_plasmon_eV": 16.2, "interband_onset_eV": null, "reflectance_percent": {"450 nm": 34, "550 nm": 54, "633 nm": 71, "650 nm": 74}, "permittivity_at_633_nm": {"ε1": -8.4, "ε2": 5.8}, "dip_in_reflectance": {"wavelength_nm": 460, "reflectance_percent": 34}, "interband_ε2": {"0.5 eV": 55, "0.75 eV": 40, "1 eV": 22, "1.25 eV": 13, "1.5 eV": 8.4, "2 eV": 5.3, "3 eV": 7.5, "5 eV": 6.0}, "plasmonic_quality_−ε1/ε2_at_633_nm": 1.4, "colour_CIELAB": {"L*": 79, "a*": 7, "b*": 22, "C*": 23}, "sunlight_absorbed_by_an_opaque_piece_percent": 30, "daylight_through_a_10_nm_film_percent": 53, "width_of_hyperbolic_range_eV": 0.0, "absorption_of_a_small_sphere_in_water_um2_per_um3": {"400 to 700 nm": 33, "700 to 1350 nm": 3.3}, "mean_interband_ε2_from_800_to_2500_nm": 25}, "structure": {"cell": {"a": 4.324, "b": 13.04, "c": 6.401}, "sites": [["Mg", "2a", 0, 0, 0], ["Mg", "2d", 0, 0, 0.5], ["Mg", "4i", 0, 0.334, 0], ["Pd", "4l", 0, 0.5, 0.2641], ["Pd", "8n", 0, 0.1772, 0.2821], ["Si", "4j", 0, 0.3437, 0.5]], "relaxed_in": "r²SCAN", "starting_structure": "a calculated one from the Alexandria database"}, "ground_state": {"method": "r²SCAN", "program": "dft", "energy_above_hull_meV_per_atom": 35, "magnetic_order": "none"}, "notes_on_the_results": {"notes": ["The free electrons' plasma energy is 6.25 eV (6.5 along a, 6.0 along b and 6.2 along c). The mean ε₁ first rises through zero at 2.65 eV, but with an ε₂ of 6.1 that is too damped to count as a plasmon. The lowest zero that is sharp, or has little loss, is the plasmon at 16.20 eV.", "Up to 8 eV, the mean ε₂ of the transitions between bands has a local peak of 8.8 at 3.7 eV. It is already over 1 at 0.3 eV, the lowest energy that is looked at, so no onset is given. A clear window, in which it stays under 1 just above the plasmon, is looked for only where the plasmon lies under 5 eV.", "At 633 nm, depending on the polarisation, it reflects 68% along a, 72% along b and 72% along c, a contrast of 4 points.", "Between 0.5 and 5 eV, a small sphere of it in water absorbs with its most prominent peak at 2.38 eV, where its cross-section for each volume is 45 μm² per μm³ and ε is −2.5 + 5.4i for the polarisation that absorbs most. By 5 eV that cross-section has risen further, to 74. The sphere's plasmon needs ε₁ near −3.5 and a small ε₂.", "From 7.29 eV to 7.67 eV, ε₁ is negative for one polarisation and positive for another, and that is the widest of several such stretches. But to count as hyperbolic it has to be larger in size than ε₂ in both, and no such range is 0.05 eV wide. Within that stretch it comes nearest at 7.44 eV, where ε is 0.26 + 4.6i along a, −0.26 + 4.5i along b and 0.70 + 4.3i along c.", "The remaining notes are on the crystal's structure and ground state.", "Another structure of this formula, one built by analogy with a form of Mg₂Ni₃Si, in space group R-3m, lies 28 meV per atom below the crystal."]}, "run_times": {"this_property": ["r²SCAN single point with independent-particle optics (12 atoms, 320 k-points, 80-point k-mesh for the optics, 167 bands, k·p interpolation between the k-points): 3.8 min on 4 vCPUs (Intel Xeon)."]}}